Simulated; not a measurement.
{"formula": "NaAg(NO2)2", "space_group": "Fdd2", "property": "Bader charges", "method": {"name": "r²SCAN, with Bader's analysis of the density", "program": "our DFT code", "known_error": "In our tests on over 100 crystals, our DFT code's and VASP's mean charges of an element differed by 0.01 e in the median, and by about 0.3 e at most, in perchlorates, where our DFT code's match a calculation with all the electrons."}, "notes": ["A Bader charge is not an oxidation state: in a salt it's usually smaller, and in an alloy it also counts how the atoms share the space.", "Our own script averages the atoms' charges, and gives any maximum of the density on a bond between two like atoms of a non-metal or metalloid to those atoms.", "The remaining notes are on the crystal's structure and ground state.", "r²SCAN puts Cu's and Ag's filled d levels too high, so such a compound's gap is typically 0.8 to 1.5 eV too narrow, and can close."], "structure": {"cell": {"a": 7.506, "b": 11.03, "c": 10.603}, "sites": [["Na", "8a", 0, 0, 0], ["Ag", "8a", 0, 0, 0.4864], ["N", "8a", 0, 0, 0.2782], ["N", "8a", 0, 0, 0.7559], ["O", "16b", 0.0383, 0.4084, 0.1913], ["O", "16b", 0.0303, 0.0939, 0.2156]], "relaxed_in": "r²SCAN", "starting_structure": "a measured one from the Crystallography Open Database"}, "values": {"mean_charges_e": {"Na": 0.9, "Ag": 0.7, "N": 0.48, "O": -0.64}, "mean_basin_volumes_Å3": {"Na": 8.6, "Ag": 20.9, "N": 10.3, "O": 14.9}}, "ground_state": {"method": "r²SCAN", "program": "our DFT code", "energy_above_hull_meV_per_atom": 143, "magnetic_order": "none"}, "run_times": {"this_property": ["Our DFT code, r²SCAN single point with Bader charges (16 atoms, 192 k-points): 29 s on 4 vCPUs (AMD EPYC)."]}}